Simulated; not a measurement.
{"fragment": "CH3", "formula": "CH3", "covered_by": "(Cp)*, 4 in the cell, or 2.3 a nm²", "abbreviations": {"Cp": "cyclopentadienyl, C5H5"}, "face": "Mo(110)", "about": "Part of a network of reactions for the thermal atomic layer deposition of Mo on itself. The slab was cut from the crystal at rev-vdW-DF2's lattice (a = 3.149 Å), and is 6.7 Å thick, with its lowest 50% of atoms held. In rev-vdW-DF2's tests of this slab with Cl, CO and an adatom, a finer k-mesh than the energies' moved an energy of adsorption by up to 0.03 eV (1.5%), a wider cell (where the site was the same) by 0.02 eV (0.8%), and more held layers by 0.02 eV (0.9%), where the percentages are of those energies' mean size. ", "method": "Plane-wave PAW DFT in our DFT code. rev-vdW-DF2 made the structures and vibrations, from starts that learned potentials proposed, and r²SCAN+rVV10, optB88-vdW and RPBE are single points on those structures. optB88-vdW is close kin to rev-vdW-DF2, so their agreement shows little. RPBE has no dispersion, so it binds large fragments too weakly, to the slab and to each other. A star marks what is adsorbed. Energies are electronic, with no zero-point energy unless they say so. PET-MAD ran with D3 dispersion. The slab is Mo100, with its lowest 50 atoms held, in a cell of 1.75 nm² by 22.5 Å, with a dipole correction. Its k-mesh is 2×2 shifted for structures and 3×3 for energies, which are extrapolated from a Gaussian smearing of 0.2 eV. Each energy had a search for lower electronic states. rev-vdW-DF2's also tested for a magnet, and the other methods have spin only where it found one. In a bond or a structure the slab's atoms are marked (s) and the layer's (l), and z is from the slab's highest atom under the layer alone. Atoms count as bonded within 1.22 times the sum of their covalent radii plus 0.1 Å, and hollows of different stacking aren't told apart. Wavenumbers are with the slab held still, so by the reduced mass the stretch of a bond to one of its atoms is too low, by up to about half where that atom is much the lighter. The layer is held still too, so the stretch of a heavy atom's bond to one of its light atoms can be several times too low. The layer's copies are spectators, and whatever the equation names is added to them. Every structure has that same count, which stay whole on the slab but are arranged anew, and its energy is taken against the layer alone, as its own search arranged it, which needn't be the lowest way. What is added can squeeze the spectators into the rest of a small cell, which can cost more than on a wide face at this coverage. Only a metal atom that is added, bare or in a complex, may bond to spectators, and not if one of its ligands is their like. Any other bond to one counts as another species, and so as another step. Whether such a layer would form, or last at a process's temperature, isn't tested here.", "the_layer_alone_in_rev-vdW-DF2": {"copies_by_their_bonds": {"C to 1 Mo; C to 2 Mo (×4)": 4}}, "known_errors": ["Against 9 binding energies of H, O and small molecules on Ru, Rh and Ir, derived from measurements, the mean absolute error was 0.33 eV (29% of the mean size) in rev-vdW-DF2, 0.49 (43%) in r²SCAN+rVV10, 0.33 (29%) in optB88-vdW and 0.29 (25%) in RPBE. In rev-vdW-DF2, all of them were too strong. RPBE's error is mostly that of NH₃ and two alkanes, which it binds too weakly or not at all. In rev-vdW-DF2, 7 differences between them of over 0.2 eV (0.61 on average) were 25% off, and 100% had the right sign. So rev-vdW-DF2 missed our pass mark (0.2 eV and 25%, with differences under 50% off and 85% right in sign). Trends between faces are barely tested. No measured case had a halogen, a precursor or a large ligand, or was on Mo or a compound.", "That check is of clean faces. Among spectators only two values were checked, water's binding among O on Ru and CO's barrier to burning among O on Rh (with 0.44 of a layer, against the measured 0.5), and the mean absolute error was 0.18 eV (20% of the mean size) in rev-vdW-DF2, 0.33 (37%) in r²SCAN+rVV10, 0.18 (21%) in optB88-vdW and 0.27 (30%) in RPBE. These are too few for a pass.", "A lower arrangement may exist. A fragment that is no step's reactant has seldom had such a start.", "Of 161 random states and tops on covered faces, a search twice as long from another seed found one lower by over 0.1 eV for 29 (18%), by 1.12 eV at most, and only a higher one for 25. It found one for 1 of the 2 that had none.", "In 14 random cases with no spin in the narrower cells, VASP's r²SCAN+rVV10 gave the saddles' heights over their two ends within 0.008 eV of this program's on average (1.0% of their mean size), and 0.04 eV at worst."], "search": "The learned potential PET-MAD relaxed 69 starts, and then 32 changes to the lowest. Some were set aside, as a spectator broke up (5 starts); it bonded to a spectator (3 starts). Another learned potential relaxed the lowest again. DFT relaxed 4 of the proposed structures.", "reaction": "CH3(g) → CH3*", "its_energy_eV": {"covered": {"rev-vdW-DF2": -2.64, "r²SCAN+rVV10": -2.59, "optB88-vdW": -2.58, "RPBE": -1.78, "range": "0.86 eV, 36% of their mean size (0.06 eV without RPBE)", "signs": "agree"}, "clean": {"rev-vdW-DF2": -2.68, "r²SCAN+rVV10": -2.65, "optB88-vdW": -2.58, "RPBE": -2.04}}, "rise_from_the_clean_face_eV": {"rev-vdW-DF2": 0.04, "r²SCAN+rVV10": 0.06, "optB88-vdW": 0.0, "RPBE": 0.26, "range": "0.26 eV, of values near zero (0.06 eV without RPBE)", "signs": "too near zero to tell"}, "in_rev-vdW-DF2": {"bonded": "C to 3 Mo", "bonded_on_the_clean_face": "C to 3 Mo", "bonds_to_the_slab_Å": {"C1–Mo(s)": [2.3, 2.44, 2.46]}, "own_bonds_Å": {"C1–H2": 1.13, "C1–H3": 1.13, "C1–H4": 1.12}, "bader_charge_e": -0.55, "bader_charges_e": {"C1": -0.51, "H2": -0.03, "H3": -0.02, "H4": 0.0}, "work_function_eV": {"the_layer_alone": 3.47, "with_it": 3.52}, "wavenumbers_cm-1": "223 242 349 407 471 561 1189 1279 1310 2661 2693 2770", "to_the_nearest_spectators_Å": ["H4–H(l) 2.38", "H3–H(l) 2.51", "H2–H(l) 2.59"], "structure_Å": "C1 0.00 0.00 1.63; H2 -0.07 -1.06 2.01; H3 0.98 0.38 2.02; H4 -0.78 0.57 2.19; Mo(s) -0.25 -1.70 -0.12; Mo(s) -1.23 0.86 -0.11; Mo(s) 1.52 0.78 -0.12; H(l) -2.50 -1.00 2.71; H(l) 1.78 2.71 2.52; H(l) 1.78 -2.80 2.49"}, "notes": ["Some of the clean face's values are from a cell of another width."], "run_times": ["a search for a fragment's layers with the learned potential PET-MAD (190 atoms): 2,971 s on 16 vCPUs (AMD EPYC).", "anneals by molecular dynamics, and relaxations with a learned potential, and not DFT (140 atoms): 164 s on one shared H100.", "relaxations with a learned potential, and not DFT, 2 runs (140 to 144 atoms): 1 to 2 s each on one shared H100.", "rev-vdW-DF2 relaxation of a slab in our DFT code, 8 runs (140 to 144 atoms): 162 to 724 s each on 16 vCPUs (AMD EPYC, Intel Xeon).", "rev-vdW-DF2 single point on a slab in our DFT code, with a search for lower electronic states, 4 runs (140 to 144 atoms): 57 to 1,468 s each on 16 vCPUs (AMD EPYC, Intel Xeon).", "a search for a fragment's poses with the learned potential PET-MAD (104 atoms): 92 s on 16 vCPUs (AMD EPYC).", "a search for a fragment's poses among spectators with the learned potential PET-MAD (144 atoms): 375 s on 16 vCPUs (Intel Xeon).", "r²SCAN+rVV10 single point on a slab in our DFT code, with a search for lower electronic states, 2 runs (140 to 144 atoms): 530 to 674 s each on 16 vCPUs (Intel Xeon).", "optB88-vdW single point on a slab in our DFT code, with a search for lower electronic states, 2 runs (140 to 144 atoms): 139 to 234 s each on 16 vCPUs (AMD EPYC, Intel Xeon).", "RPBE single point on a slab in our DFT code, with a search for lower electronic states, 2 runs (140 to 144 atoms): 93 to 186 s each on 16 vCPUs (AMD EPYC, Intel Xeon).", "rev-vdW-DF2 force constants of an adsorbate by finite differences in our DFT code (144 atoms): 1,347 s on 16 vCPUs (Intel Xeon)."]}